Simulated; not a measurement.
{"material": "Sc(0001) on Ti-ended Ti₅Si₃(0001) (Mn₅Si₃ structure)", "family": "metal films on silicides and a germanide", "design": {"metal": "Sc(0001)", "substrate": "Ti5Si3(0001):Ti"}, "interface": "Sc(0001) on Ti-ended Ti₅Si₃(0001) (Mn₅Si₃ structure)", "metal_structure": "hcp", "model": "A clean film on a clean face, at 0 K. It is strained to a common cell with at least six of its atoms to a layer, and never to a smaller one or a multiple of that, even where the two lattices match, so it usually meets the face at many different sites. The work of adhesion is the work to part them, or twice the metal's surface energy if that is less. The contact angle follows from it by the Young–Dupré equation.", "method": "r²SCAN+rVV10 with PAW at 450 eV, in the DFT code. The learned potential PET-MAD searched for the face's reconstruction and the film's placing, and DFT relaxed the lowest that it found, with the ceramic's lower half held and the film's outer layers rigid. There is no dipole correction. Each material's crystal and surface energy, and an insulator's band edges, were calculated once beforehand, and aren't among this design's timed runs.", "check_against_measurements": {"summary": "No measurement of wetting was found for these crystals, so the values are unchecked. On insulating oxides and halides, the same method's changes were 0.73 J/m² off, against 0.84 for predicting none.", "properties": {}}, "warnings": ["This face's ending names its highest atoms, or an ionic crystal's highest cation, which needn't make up its whole outer plane."], "caution": "Some of these results are doubtful; see the notes after them.", "work_of_adhesion_J_per_m2": 2.89, "work_to_part_J_per_m2": 2.89, "work_to_part_before_sides_relax_J_per_m2": 3.34, "work_to_part_by_PET_MAD_J_per_m2": 2.59, "given_back_as_sides_relax_J_per_m2": {"film": 0.36, "ceramic": 0.09}, "contact_angle_degrees": 22, "metal_surface_energy_J_per_m2": 1.5, "ceramic_surface_energy_mean_of_both_faces_J_per_m2": 2.35, "first_layer_above_highest_ceramic_atom_angstrom": 1.56, "first_layer_to_nearest_ceramic_atom": {"Sc–Ti": {"least_angstrom": 2.58, "mean_angstrom": 2.78, "film_atoms": 16, "film_atoms_near_the_least": 13, "near_means_within_angstrom": 0.35}, "Sc–Si": {"least_angstrom": 2.9, "mean_angstrom": 3.19, "film_atoms": 16, "film_atoms_near_the_least": 10, "near_means_within_angstrom": 0.35}}, "in_the_top_angstrom_of_a_cell_of_the_bare_face": "2 Ti", "area_angstrom2": 143.5, "film_principal_strains": [-0.0303, -0.0304], "angle_as_laid_between_film_shortest_in_plane_bond_and_face_shortest_repeat_degrees": 30.0, "k_mesh": [3, 3, 1], "crystals": ["Ti₅Si₃ is indexed in P63/mcm, with a = 7.432 Å, c = 5.100 Å, as DFT relaxed it. It started from the Crystallography Open Database's entry 1541130, which PET-MAD relaxed first."], "structure_relaxed_by_PET_MAD": {"cell_angstrom": [[0.0, -12.872, 0.0], [11.148, -6.436, 0.0], [0.0, 0.0, 29.652]], "elements": ["Ti", "Ti", "Ti", "Ti", "Ti", "Ti", "Ti", "Ti", "Ti", "Si", "Si", "Si", "Si", "Si", "Si", "Si", "Si", "Si", "Ti", "Ti", "Ti", "Ti", "Ti", "Ti", "Ti", "Ti", "Ti", "Ti", "Ti", "Ti", "Ti", "Ti", "Ti", "Si", "Si", "Si", "Si", "Si", "Si", "Si", "Si", "Si", "Ti", "Ti", "Ti", "Ti", "Ti", "Ti", "Ti", "Ti", "Ti", "Ti", "Ti", "Ti", "Ti", "Ti", "Ti", "Si", "Si", "Si", "Si", "Si", "Si", "Si", "Si", "Si", "Ti", "Ti", "Ti", "Ti", "Ti", "Ti", "Ti", "Ti", "Ti", "Ti", "Ti", "Ti", "Ti", "Ti", "Ti", "Si", "Si", "Si", "Si", "Si", "Si", "Si", "Si", "Si", "Ti", "Ti", "Ti", "Ti", "Ti", "Ti", "Sc", "Sc", "Sc", "Sc", "Sc", "Sc", "Sc", "Sc", "Sc", "Sc", "Sc", "Sc", "Sc", "Sc", "Sc", "Sc", "Sc", "Sc", "Sc", "Sc", "Sc", "Sc", "Sc", "Sc", "Sc", "Sc", "Sc", "Sc", "Sc", "Sc", "Sc", "Sc", "Sc", "Sc", "Sc", "Sc", "Sc", "Sc", "Sc", "Sc", "Sc", "Sc", "Sc", "Sc", "Sc", "Sc", "Sc", "Sc", "Sc", "Sc", "Sc", "Sc", "Sc", "Sc", "Sc", "Sc", "Sc", "Sc", "Sc", "Sc", "Sc", "Sc", "Sc", "Sc"], "positions_angstrom": [[1.872, -12.871, 5.673], [9.304, -12.871, 5.673], [5.588, -6.435, 5.673], [2.779, -8.059, 5.672], [10.211, -8.059, 5.672], [6.495, -14.495, 5.672], [6.495, -11.248, 5.672], [2.78, -4.812, 5.672], [10.211, -17.684, 5.672], [4.559, -12.871, 5.5], [0.844, -6.435, 5.5], [8.275, -6.435, 5.5], [1.438, -10.383, 5.5], [8.869, -10.383, 5.5], [5.153, -3.947, 5.5], [5.153, -8.924, 5.503], [1.437, -2.487, 5.503], [8.869, -15.36, 5.503], [3.716, -10.727, 6.614], [0.0, -4.291, 6.614], [7.432, -17.163, 6.614], [0.002, -8.58, 6.614], [7.434, -8.58, 6.614], [3.718, -15.016, 6.614], [5.597, -12.871, 8.087], [1.881, -6.435, 8.087], [9.313, -6.435, 8.087], [0.918, -11.282, 8.088], [8.35, -11.282, 8.088], [4.634, -4.845, 8.088], [4.635, -8.026, 8.089], [0.919, -1.59, 8.089], [8.351, -14.462, 8.089], [2.946, -12.872, 8.052], [10.378, -12.872, 8.052], [6.662, -6.436, 8.052], [2.244, -8.986, 8.053], [9.676, -8.986, 8.053], [5.96, -15.422, 8.053], [5.96, -10.321, 8.052], [2.244, -3.885, 8.052], [9.676, -16.757, 8.052], [-0.0, -8.581, 9.327], [7.432, -8.581, 9.327], [3.716, -2.145, 9.327], [3.716, -10.727, 9.327], [-0.0, -4.291, 9.327], [7.432, -4.291, 9.327], [1.833, -12.876, 10.599], [9.28, -12.88, 10.616], [5.601, -6.432, 10.644], [2.794, -8.031, 10.635], [10.224, -8.065, 10.631], [6.512, -14.459, 10.583], [6.492, -11.267, 10.591], [2.805, -4.844, 10.592], [10.232, -17.701, 10.644], [4.498, -12.855, 10.613], [0.788, -6.442, 10.607], [8.259, -6.447, 10.621], [1.451, -10.33, 10.604], [8.873, -10.351, 10.627], [5.202, -3.907, 10.626], [5.189, -8.952, 10.641], [1.45, -2.548, 10.616], [8.904, -15.406, 10.63], [3.676, -10.662, 11.915], [11.098, -10.749, 11.928], [7.494, -4.344, 11.944], [0.015, -8.584, 11.966], [7.461, -8.555, 11.967], [3.707, -15.014, 11.863], [5.584, -12.903, 13.115], [1.838, -6.378, 13.084], [9.37, -6.432, 13.173], [1.004, -11.246, 13.123], [8.316, -11.298, 13.184], [4.638, -4.835, 13.126], [4.634, -7.988, 13.179], [0.951, -1.58, 13.119], [8.315, -14.517, 13.132], [2.961, -12.86, 13.104], [10.288, -12.906, 13.257], [6.678, -6.445, 13.448], [2.25, -8.885, 13.357], [9.712, -8.973, 13.366], [5.952, -15.426, 13.051], [5.942, -10.363, 13.138], [2.232, -3.875, 13.107], [9.759, -16.775, 13.353], [11.152, -14.933, 14.614], [7.388, -8.74, 14.434], [3.733, -2.148, 14.298], [3.78, -10.723, 14.388], [0.016, -4.325, 14.425], [7.385, -4.214, 14.397], [13.907, -26.474, 15.825], [11.352, -24.971, 16.624], [8.706, -23.03, 16.339], [16.575, -27.956, 16.297], [13.746, -23.187, 16.055], [11.072, -21.139, 15.952], [8.287, -19.579, 16.189], [16.581, -24.807, 15.984], [13.909, -19.509, 16.025], [10.96, -18.01, 15.855], [8.651, -16.264, 16.454], [17.05, -21.364, 15.984], [13.556, -29.333, 16.455], [11.152, -27.853, 17.131], [8.708, -26.086, 15.848], [17.17, -30.957, 15.868], [15.811, -26.187, 18.802], [13.1, -24.588, 18.971], [10.325, -22.911, 18.901], [7.459, -21.347, 18.777], [15.822, -22.941, 18.753], [13.044, -21.326, 18.768], [10.227, -19.732, 18.781], [7.395, -18.109, 18.815], [15.842, -19.728, 18.758], [12.956, -18.133, 18.908], [10.214, -16.628, 19.142], [7.485, -14.855, 18.889], [15.81, -29.464, 18.84], [13.115, -27.73, 19.106], [10.17, -26.126, 19.15], [7.486, -24.559, 18.819], [13.963, -26.172, 21.559], [11.176, -24.563, 21.559], [8.389, -22.954, 21.559], [16.75, -27.781, 21.559], [13.963, -22.954, 21.559], [11.176, -21.345, 21.559], [8.389, -19.736, 21.559], [16.75, -24.563, 21.559], [13.963, -19.736, 21.559], [11.176, -18.127, 21.559], [8.389, -16.518, 21.559], [16.75, -21.345, 21.559], [13.963, -29.39, 21.559], [11.176, -27.781, 21.559], [8.389, -26.172, 21.559], [16.75, -30.999, 21.559], [15.821, -26.172, 24.152], [13.034, -24.563, 24.152], [10.247, -22.954, 24.152], [7.46, -21.345, 24.152], [15.821, -22.954, 24.152], [13.034, -21.345, 24.152], [10.247, -19.736, 24.152], [7.46, -18.127, 24.152], [15.821, -19.736, 24.152], [13.034, -18.127, 24.152], [10.247, -16.518, 24.152], [7.46, -14.909, 24.152], [15.821, -29.39, 24.152], [13.034, -27.781, 24.152], [10.247, -26.172, 24.152], [7.46, -24.563, 24.152]]}, "structure_relaxed_by_DFT": {"cell_angstrom": [[0.0, -12.872, 0.0], [11.148, -6.436, 0.0], [0.0, 0.0, 29.652]], "elements": ["Ti", "Ti", "Ti", "Ti", "Ti", "Ti", "Ti", "Ti", "Ti", "Si", "Si", "Si", "Si", "Si", "Si", "Si", "Si", "Si", "Ti", "Ti", "Ti", "Ti", "Ti", "Ti", "Ti", "Ti", "Ti", "Ti", "Ti", "Ti", "Ti", "Ti", "Ti", "Si", "Si", "Si", "Si", "Si", "Si", "Si", "Si", "Si", "Ti", "Ti", "Ti", "Ti", "Ti", "Ti", "Ti", "Ti", "Ti", "Ti", "Ti", "Ti", "Ti", "Ti", "Ti", "Si", "Si", "Si", "Si", "Si", "Si", "Si", "Si", "Si", "Ti", "Ti", "Ti", "Ti", "Ti", "Ti", "Ti", "Ti", "Ti", "Ti", "Ti", "Ti", "Ti", "Ti", "Ti", "Si", "Si", "Si", "Si", "Si", "Si", "Si", "Si", "Si", "Ti", "Ti", "Ti", "Ti", "Ti", "Ti", "Sc", "Sc", "Sc", "Sc", "Sc", "Sc", "Sc", "Sc", "Sc", "Sc", "Sc", "Sc", "Sc", "Sc", "Sc", "Sc", "Sc", "Sc", "Sc", "Sc", "Sc", "Sc", "Sc", "Sc", "Sc", "Sc", "Sc", "Sc", "Sc", "Sc", "Sc", "Sc", "Sc", "Sc", "Sc", "Sc", "Sc", "Sc", "Sc", "Sc", "Sc", "Sc", "Sc", "Sc", "Sc", "Sc", "Sc", "Sc", "Sc", "Sc", "Sc", "Sc", "Sc", "Sc", "Sc", "Sc", "Sc", "Sc", "Sc", "Sc", "Sc", "Sc", "Sc", "Sc"], "positions_angstrom": [[1.872, -12.871, 5.673], [9.304, -12.871, 5.673], [5.588, -6.435, 5.673], [2.779, -8.059, 5.672], [10.211, -8.059, 5.672], [6.495, -14.495, 5.672], [6.495, -11.248, 5.672], [2.78, -4.812, 5.672], [10.211, -17.684, 5.672], [4.559, -12.871, 5.5], [0.844, -6.435, 5.5], [8.275, -6.435, 5.5], [1.438, -10.383, 5.5], [8.869, -10.383, 5.5], [5.153, -3.947, 5.5], [5.153, -8.924, 5.503], [1.437, -2.487, 5.503], [8.869, -15.36, 5.503], [3.716, -10.727, 6.614], [0.0, -4.291, 6.614], [7.432, -17.163, 6.614], [0.002, -8.58, 6.614], [7.434, -8.58, 6.614], [3.718, -15.016, 6.614], [5.597, -12.871, 8.087], [1.881, -6.435, 8.087], [9.313, -6.435, 8.087], [0.918, -11.282, 8.088], [8.35, -11.282, 8.088], [4.634, -4.845, 8.088], [4.635, -8.026, 8.089], [0.919, -1.59, 8.089], [8.351, -14.462, 8.089], [2.946, -12.872, 8.052], [10.378, -12.872, 8.052], [6.662, -6.436, 8.052], [2.244, -8.986, 8.053], [9.676, -8.986, 8.053], [5.96, -15.422, 8.053], [5.96, -10.321, 8.052], [2.244, -3.885, 8.052], [9.676, -16.757, 8.052], [0.0, -8.581, 9.327], [7.432, -8.581, 9.327], [3.716, -2.145, 9.327], [3.716, -10.727, 9.327], [0.0, -4.291, 9.327], [7.432, -4.291, 9.327], [1.825, -12.879, 10.573], [9.283, -12.877, 10.597], [5.602, -6.425, 10.63], [2.787, -8.032, 10.612], [10.223, -8.067, 10.624], [6.505, -14.453, 10.568], [6.481, -11.258, 10.584], [2.807, -4.844, 10.58], [10.229, -17.695, 10.617], [4.485, -12.852, 10.607], [0.789, -6.445, 10.586], [8.255, -6.445, 10.604], [1.449, -10.333, 10.573], [8.871, -10.351, 10.602], [5.206, -3.901, 10.617], [5.182, -8.945, 10.624], [1.454, -2.554, 10.603], [8.902, -15.395, 10.592], [3.676, -10.653, 11.898], [11.105, -10.748, 11.901], [7.502, -4.319, 11.913], [0.014, -8.588, 11.926], [7.447, -8.558, 11.952], [3.71, -15.017, 11.837], [5.575, -12.892, 13.061], [1.813, -6.38, 13.055], [9.347, -6.427, 13.115], [1.002, -11.234, 13.06], [8.319, -11.272, 13.115], [4.626, -4.827, 13.078], [4.644, -8.008, 13.127], [0.95, -1.583, 13.061], [8.334, -14.531, 13.083], [2.937, -12.87, 13.08], [10.273, -12.899, 13.26], [6.644, -6.424, 13.426], [2.257, -8.876, 13.392], [9.724, -8.947, 13.358], [5.956, -15.412, 13.055], [5.946, -10.381, 13.196], [2.251, -3.882, 13.111], [9.761, -16.794, 13.379], [11.141, -14.934, 14.579], [7.399, -8.693, 14.416], [3.735, -2.129, 14.23], [3.732, -10.766, 14.342], [0.033, -4.325, 14.364], [7.39, -4.196, 14.366], [13.894, -26.47, 15.768], [11.323, -24.944, 16.586], [8.672, -23.018, 16.304], [16.563, -27.974, 16.306], [13.752, -23.19, 16.01], [11.042, -21.15, 15.864], [8.294, -19.57, 16.173], [16.587, -24.86, 15.915], [13.907, -19.522, 16.009], [10.973, -18.013, 15.764], [8.703, -16.223, 16.433], [17.068, -21.368, 15.955], [13.528, -29.333, 16.44], [11.178, -27.809, 17.191], [8.705, -26.073, 15.737], [17.127, -30.964, 15.824], [15.818, -26.207, 18.726], [13.128, -24.624, 18.894], [10.344, -22.914, 18.854], [7.454, -21.349, 18.721], [15.831, -22.928, 18.699], [13.043, -21.348, 18.712], [10.21, -19.739, 18.682], [7.383, -18.078, 18.731], [15.836, -19.737, 18.714], [12.938, -18.171, 18.851], [10.213, -16.651, 19.104], [7.498, -14.828, 18.837], [15.802, -29.505, 18.803], [13.155, -27.755, 19.079], [10.17, -26.106, 19.108], [7.499, -24.561, 18.715], [13.966, -26.177, 21.494], [11.179, -24.568, 21.494], [8.392, -22.959, 21.494], [16.753, -27.786, 21.494], [13.966, -22.959, 21.494], [11.179, -21.35, 21.494], [8.392, -19.741, 21.494], [16.753, -24.568, 21.494], [13.966, -19.741, 21.494], [11.179, -18.132, 21.494], [8.392, -16.522, 21.494], [16.753, -21.35, 21.494], [13.966, -29.395, 21.494], [11.179, -27.786, 21.494], [8.392, -26.177, 21.494], [16.753, -31.004, 21.494], [15.824, -26.177, 24.086], [13.037, -24.568, 24.086], [10.25, -22.959, 24.086], [7.463, -21.35, 24.086], [15.824, -22.959, 24.086], [13.037, -21.35, 24.086], [10.25, -19.74, 24.086], [7.463, -18.132, 24.086], [15.824, -19.74, 24.086], [13.037, -18.132, 24.086], [10.25, -16.522, 24.086], [7.463, -14.913, 24.086], [15.824, -29.395, 24.086], [13.037, -27.786, 24.086], [10.25, -26.177, 24.086], [7.463, -24.568, 24.086]]}, "notes_on_the_results": {"known_limit": "The work to part is the strained film's, while the metal's surface energy is the unstrained one. The contact angle, the cap on the work of adhesion and any interface energy therefore mix the two, and may be biased where the strain changes the film's area by over 5%, as it does in this cell. The size of that bias wasn't calculated. "}, "run_times": ["search of a film's placings with PET-MAD (160 atoms): 103 s on 16 vCPUs (AMD EPYC).", "r²SCAN+rVV10 relaxation of a slab (160 atoms): 838 s on 60 vCPUs (AMD EPYC).", "r²SCAN+rVV10 relaxation of a slab, 4 runs (64 to 96 atoms): 33 to 1,045 s each on 16 vCPUs (AMD EPYC, Intel Xeon)."]}